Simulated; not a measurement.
{"formula": "NiCr11S16", "space_group": "P-1", "property": "magnetic ground state among collinear orders", "method": {"name": "r²SCAN", "program": "dft", "known_error": "On metals of V to Ni other than oxides and halides in our tests, it told rightly whether a magnet has a net moment or is an antiferromagnet in 82 of 96, made strong magnets' net moments 14% too large on average, and gave moments to 13 of 22 that have no magnetic order. Its competing phases and elements may have used any of our builds. Put on one zero, their energies agreed within 0.13 meV per atom in nine of ten, but about one magnetic run in fifty ended in another state."}, "notes": ["The moments are spins alone, and a site's is that within a sphere whose radius is about 0.4 of its atom's shortest bond.", "A label such as Cr1 counts that element's sites, in the structure's order.", "The polarisation is averaged over about 0.1 eV.", "Without a U, r²SCAN can turn an insulating sulfide or selenide with moments into a metal, as r²SCAN did GaV₄S₈ in our tests, though most such metals had no gap in HSE06 either.", "r²SCAN can give a metal moments that are too large, or that the real one lacks, and can choose the wrong order.", "r²SCAN's large moments on Cr made several metals' volumes over 5% too large in our tests."], "caution": "Some of these results are doubtful; see the notes after them.", "values": {"magnetic_order": "ferrimagnetic", "kind_of_order_is_decided_in_this_method": false, "net_moment_μB_per_formula_unit": 22.0, "magnetisation_T": 0.55, "site_moments_μB": {"Ni": -1.16, "Cr1": 3.18, "Cr2": 2.83, "Cr3": -2.52, "Cr4": 3.12, "Cr5": 2.88, "Cr6": 2.82, "S1": -0.11, "S3": -0.07, "S4": -0.07, "S5": -0.09, "S6": -0.09, "S7": -0.1}, "spin_polarisation_at_fermi_level_percent": 100, "whole_band_gap_of_the_insulating_spin_eV": 1.4, "list_of_orders": [{"order": "Cr opposed to Ni (spins opposed in all of the Cr2–Ni pairs at 2.90 Å, none of the Cr4–Cr5 pairs at 2.99 Å, none of the Cr3–Cr4 pairs at 3.01 Å, all of the Cr6–Ni pairs at 4.32 Å, all of the Cr5–Ni pairs at 4.55 Å and none of the Cr1–Cr3 pairs at 4.56 Å)", "energy_meV_per_magnetic_atom": -31}, {"order": "the ground state's order (spins opposed in all of the Cr2–Ni pairs at 2.90 Å, none of the Cr4–Cr5 pairs at 2.99 Å, all of the Cr3–Cr4 pairs at 3.01 Å, all of the Cr6–Ni pairs at 4.32 Å, all of the Cr5–Ni pairs at 4.55 Å and all of the Cr1–Cr3 pairs at 4.56 Å)", "energy_meV_per_magnetic_atom": -26}, {"order": "spins opposed in half of the Cr2–Ni pairs at 2.90 Å, none of the Cr4–Cr5 pairs at 2.99 Å, half of the Cr3–Cr4 pairs at 3.01 Å, all of the Cr6–Ni pairs at 4.32 Å, all of the Cr5–Ni pairs at 4.55 Å and half of the Cr1–Cr3 pairs at 4.56 Å", "energy_meV_per_magnetic_atom": -20}, {"order": "parallel spins (0.8 μB on Ni)", "energy_meV_per_magnetic_atom": 0}]}, "structure": {"cell": {"a": 6.958, "b": 8.177, "c": 8.278, "alpha": 93.2, "beta": 91.05, "gamma": 90.55}, "sites": [["Ni", "1a", 0, 0, 0], ["Cr", "1h", 0.5, 0.5, 0.5], ["Cr", "2i", 0.0107, 0.7499, 0.7325], ["Cr", "2i", 0.2404, 0.0027, 0.5156], ["Cr", "2i", 0.2463, 0.7524, 0.2488], ["Cr", "2i", 0.2591, 0.4898, 0.9817], ["Cr", "2i", 0.4859, 0.7669, 0.767], ["S", "2i", 0.0095, 0.7028, 0.0283], ["S", "2i", 0.0014, 0.7973, 0.4541], ["S", "2i", 0.2409, 0.9613, 0.796], ["S", "2i", 0.2419, 0.0459, 0.2198], ["S", "2i", 0.2556, 0.5498, 0.7055], ["S", "2i", 0.2591, 0.4492, 0.2783], ["S", "2i", 0.4916, 0.7055, 0.0425], ["S", "2i", 0.4933, 0.8003, 0.4694]], "relaxed_in": "r²SCAN", "starting_structure": "a calculated one from the Materials Project"}, "ground_state": {"method": "r²SCAN", "program": "dft", "energy_above_hull_meV_per_atom": 12}, "notes_on_the_results": {"notes": ["By their coarse meshes of k-points, the list's energies can be several meV off.", "The magnetic order is undecided, since the lowest states are too close to rank with confidence. One of them has a net moment of 10.0 μB per formula unit, and the values are for another. Spins are opposed in all of the Cr3–Cr4 pairs at 2.93 Å and in all of the Cr2–Ni pairs at 2.93 Å.", "This is the lowest state found from 47 collinear starts. The list's distances and energies, per Ni or Cr atom, are from rougher runs with fewer k-points, on the structure relaxed from parallel spins. With the two compared states relaxed and with the full k-points, this state lies 33 meV per Ni or Cr atom below parallel spins. The order that is lowest in the list ends 2.7 meV per Ni or Cr atom above this one. The list leaves out further states, from −18.7 up.", "The ground state's Fermi level lies about 0.6 eV above a gap of about 0.3 eV, with 3 electrons between them for every 28 atoms. It is a half-metal, with its gap in the minority spin."]}}